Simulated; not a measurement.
{"formula": "Rb2VSeS2", "space_group": "C2/m", "property": "effective masses", "method": {"name": "r²SCAN+rVV10 without spin–orbit coupling or phonons, as the bare bands' conductivity masses, averaged over each edge's carriers at 300 K", "program": "The DFT code and BoltzTraP2 26.3.1"}, "notes": ["A carrier's mass is the harmonic mean over directions.", "The distance to the next band is the least at one k-point, among the states within 0.1 eV of the edge.", "Values are capped at 50 mₑ. A heavier mass is only rough, and the interpolation's noise can make it far too light.", "Coordinates of k are in the reciprocal axes of the conventional cell."], "caution": "Some of these results are doubtful; see the notes after them.", "structure": {"cell": {"a": 13.315, "b": 6.981, "c": 9.676, "beta": 125.57}, "sites": [["Rb", "4i", 0.0788, 0, 0.3572], ["Rb", "4i", 0.2846, 0, 0.1728], ["V", "4i", 0.3944, 0, 0.8372], ["Se", "4i", 0.3957, 0, 0.6029], ["S", "4g", 0, 0.2482, 0], ["S", "4i", 0.2115, 0, 0.7766]], "relaxed_in": "r²SCAN+rVV10", "starting_structure": "a calculated one from the Open Quantum Materials Database"}, "values": {"electron_mass_mₑ": 2.7, "electron_masses_by_direction_mₑ": {"at 20° from the normal to the ab plane": 1.5, "at 20° from a": 3.3, "along b": 6.3}, "electron_density_of_states_mass_mₑ": 2.7, "effective_density_of_conduction_states_at_300_K_per_cm3": 1.1e+20, "conduction_bottom_at": "Γ", "distance_to_the_next_conduction_band_eV": 0.48, "hole_mass_mₑ": 4.2, "hole_masses_by_direction_mₑ": {"along b": 1.5, "along c": 22, "normal to the bc plane": "over 50"}, "hole_density_of_states_mass_mₑ": 8.2, "effective_density_of_valence_states_at_300_K_per_cm3": 5.9e+20, "valence_top_at": "zone-boundary point k = (0.5, 0.5, −0.5)", "distance_to_the_next_valence_band_eV": 1.09}, "ground_state": {"method": "r²SCAN+rVV10", "program": "dft", "energy_above_hull_meV_per_atom": 3, "magnetic_order": "none"}, "notes_on_the_results": {"notes": ["Holes, whose edge lies at the zone-boundary point k = (0.5, 0.5, −0.5): 1.52 mₑ along b, 21.5 along c and 140 normal to the bc plane, with a harmonic mean of 4.21. Their density-of-states mass, with all bands and valleys, is 8.18 mₑ. At the edge's own wavevector, the next band lies 1.27 eV lower. Among the states within 0.1 eV of the edge, that vertical distance falls to about 1.09 eV.", "The gap of these bands, 0.84 eV, is well under HSE06's with spin–orbit coupling, 1.98, so their edges may be other states than the real ones, or have other shapes.", "The remaining notes are on the crystal's structure and ground state.", "At its size, the gap in r²SCAN+rVV10 is typically 20 to 40% too narrow, by our tests, and can be under half the real one."], "on_the_method": {"known_error": "We have no test on bands as narrow as its holes', whose masses depend strongly on the functional, and whose real carriers often hop as small polarons."}}, "run_times": {"this_property": ["r²SCAN+rVV10 single point with band energies, 5 runs (12 atoms, 72 k-points): from 8 s (bands at 50 k-points) to 21 s (bands at 282 k-points) on 16 vCPUs (AMD EPYC), summing to 78 s.", "BoltzTraP2, band interpolation and Boltzmann transport (12 atoms, 3 bands, 552 irreducible k-points): 5 s on 4 vCPUs (AMD EPYC).", "Together these used 21 vCPU-minutes."]}}